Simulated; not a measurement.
{"formula": "NaFe2I8", "space_group": "C2/m", "property": "relaxed structure and formation energy", "method": {"name": "r²SCAN+U+rVV10 (U = 2.5 eV on Fe)", "program": "dft", "known_error": "On oxides and halides with a U in our tests, it missed measured formation enthalpies by 0.03 eV per atom and volumes by 2% on average. Its competing phases and elements may have used any of our builds. Put on one zero, their energies agreed within 0.13 meV per atom in nine of ten, but about one magnetic run in fifty ended in another state."}, "notes": ["The values with spin–orbit coupling rest on a further run, with no atom moved and the spins started along c. All the others leave it out.", "The hull is built from a list of measured and predicted phases of these elements, in the same method. Most of those were relaxed by a learned potential and then loosely by DFT, which in a few left the potential's cell as it was.", "The energies of the metals with a U, and of O₂, F₂ and Cl₂, each have a shift that is fitted to measured formation enthalpies.", "The states at the Fermi level are averaged over about 0.1 eV.", "A label such as I1 counts that element's sites, in the structure's order.", "The formation energy is relative to bcc Na, Fe's fitted energy and solid I₂.", "Our list of phases has no other structure of this formula, so none was compared.", "r²SCAN+U+rVV10 can choose the wrong magnetic order, or give one to a crystal that really has none."], "caution": "Some of these results are doubtful; see the notes after them.", "structure": {"cell": {"a": 15.545, "b": 7.813, "c": 7.136, "beta": 92.81}, "sites": [["Na", "2a", 0, 0, 0], ["Fe", "4i", 0.1679, 0, 0.6226], ["I", "4i", 0.1741, 0, 0.263], ["I", "4i", 0.3223, 0, 0.7607], ["I", "8j", 0.0856, 0.2593, 0.7346]], "relaxed_in": "r²SCAN+U+rVV10 (U = 2.5 eV on Fe)", "before_relaxation": {"source": "a calculated one from the Alexandria database", "space_group": "C2/m", "cell": {"a": 15.478, "b": 9.378, "c": 7.14, "beta": 98.63}, "sites": [["Na", "2a", 0, 0, 0], ["Fe", "4i", 0.1803, 0, 0.6598], ["I", "4i", 0.1789, 0, 0.3055], ["I", "4i", 0.3385, 0, 0.8023], ["I", "8j", 0.1009, 0.2191, 0.7567]]}}, "values": {"formation_energy_eV_per_atom": -0.378, "energy_above_hull_meV_per_atom": 125, "band_gap_eV": 0.0, "states_at_fermi_level_per_eV_per_atom": 0.32, "unenhanced_sommerfeld_coefficient_mJ_per_K2_per_mol_of_atoms": 0.76, "density_g_per_cm3": 4.41, "volume_Å3_per_atom": 39.35, "magnetic_order": "antiferromagnetic", "kind_of_order_is_decided_in_this_method": true, "net_moment_μB_per_formula_unit": 0.0, "formation_energy_with_spin_orbit_eV_per_atom": -0.377, "band_gap_with_spin_orbit_eV": 0.0, "states_at_fermi_level_with_spin_orbit_per_eV_per_atom": 0.37, "dimensions_of_bonding": 1, "is_polar": false, "nearest_neighbours_Å": {"Fe–I": 2.55, "Na–I": 3.12}, "neighbours": {"Na": "6 I (4 at 3.12 and 2 at 3.22 Å) [NaI₆ octahedron, angles 81 to 99°]", "Fe": "4 I (3 at 2.55 and 1 at 2.57 Å) [FeI₄ tetrahedron]", "I1": "1 Fe at 2.57 Å and 1 Na at 3.22 Å", "I2": "1 Fe at 2.55 Å", "I3": "1 Fe at 2.55 Å and 1 Na at 3.12 Å"}, "shortest_distances_of_other_pairs_Å": {"Na–Fe": 3.84}, "lowest_mixture_of_other_formulas": [{"formula": "FeI2", "space_group": "C2/m", "share_of_atoms": 0.545, "formation_energy_eV_per_atom": -0.431, "structure_is_from": "the Materials Project"}, {"formula": "I2", "share_of_atoms": 0.273}, {"formula": "NaI", "space_group": "Fm-3m", "share_of_atoms": 0.182, "formation_energy_eV_per_atom": -1.472, "structure_is_from": "the Materials Project"}], "energy_above_that_mixture_meV_per_atom": 125}, "notes_on_the_results": {"notes": ["DFT reaches this structure both by itself and after a learned potential has taken the relaxation's first steps. No distortion of lower symmetry was looked for, except any that an order of spins or orbitals brings, so the crystal may be unstable against one.", "The crystal's relaxation moved far from the starting structure.", "Through its 6 I, Na shares edges with 2 Fe, and corners with 2 Fe. Through its 4 I, Fe shares an edge with 1 Na, and a corner with 1 Na.", "The strongest bonds, judged by their lengths, form chains, and the shortest contact between those is I–I at 3.76 Å.", "Occupations of the d shells' natural orbitals, out of 1 for each spin, with U = 2.5 eV on Fe: Fe, majority 1.00 × 4, 0.99 and minority 0.35, 0.31, 0.27, 0.13, 0.11.", "The electrons with a U may settle in several states, and this is the lowest that a search found in this cell.", "Its Fermi level lies about 0.4 eV below a gap of about 0.8 eV, with 2 holes between them for every 22 atoms.", "The crystal comes out as a metal with its U, which suits insulators: a U favours moments, and an order of charges or orbitals that would open a gap can be missed."]}, "run_times": {"relaxation_and_ground_state": ["The learned potential PET-OMat, first guess at the structure, which DFT may not use (11 atoms): 16 s on 4 vCPUs (AMD EPYC).", "r²SCAN+U+rVV10 single point, 6 runs (11 atoms): from 24 s (30 k-points, spin-polarised) to 44 s (24 k-points, spin-polarised) on 4 vCPUs (Intel Xeon), summing to 3.5 min.", "r²SCAN+U+rVV10 single point, 26 runs (spin-polarised, light settings): from 13 s (11 atoms, 70 k-points) to 64 s (22 atoms, 50 k-points) on 16 vCPUs (Intel Xeon), summing to 13 min.", "r²SCAN+U+rVV10 search for the lowest filling of the orbitals, 3 runs (spin-polarised, light settings): from 85 s (22 atoms, 3 k-points) to 6.0 min (11 atoms, 6 k-points) on 4 vCPUs (Intel Xeon), summing to 13 min.", "r²SCAN+U+rVV10 relaxation, 7 runs (spin-polarised): from 23 s (11 atoms, 48 k-points, 2 steps) to 4.3 min (22 atoms, 144 k-points, 4 steps) on 16 vCPUs (Intel Xeon), summing to 12 min.", "r²SCAN+U+rVV10 single point with band energies (22 atoms, 144 k-points, bands at 108 k-points, spin-polarised): 6.8 min on 16 vCPUs (Intel Xeon).", "r²SCAN+U+rVV10 single point with density of states (22 atoms, 24 k-points, 192-point k-mesh for the density of states, spin-polarised): 2.0 min on 16 vCPUs (Intel Xeon).", "r²SCAN+U+rVV10+SOC single point with density of states (22 atoms, 24 k-points, 192-point k-mesh for the density of states): 5.9 min on 16 vCPUs (Intel Xeon).", "Together these used 12 vCPU-hours."]}}